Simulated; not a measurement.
{"formula": "Nb4MnRu3", "space_group": "P4/mmm", "property": "relaxed structure and formation energy", "method": {"name": "r²SCAN", "program": "dft", "known_error": "On alloys and other crystals with few anions or none in our tests, it missed measured formation enthalpies by 0.05 eV per atom and volumes by 1.5% on average. Its competing phases and elements may have used any of our builds. Put on one zero, their energies agreed within 0.13 meV per atom in nine of ten, but about one magnetic run in fifty ended in another state."}, "notes": ["A learned potential took the relaxation's first steps, and DFT finished it. No distortion of lower symmetry was looked for, except any that an order of spins or orbitals brings, so the crystal may be unstable against one.", "The hull is built from a list of measured and predicted phases of these elements, in the same method. Most of those were relaxed by a learned potential and then loosely by DFT, which in a few left the potential's cell as it was.", "In our tests the cohesive energies of 22 transition metals missed by 0.4 eV per atom on average, and a compound carries its elements' errors in proportion.", "The states at the Fermi level are averaged over about 0.1 eV.", "A label such as Nb1 counts that element's sites, in the structure's order.", "The formation energy is relative to bcc Nb, antiferromagnetic δ-Mn (lower in r²SCAN than its usual form) and hcp Ru.", "Our list of phases has no other structure of this formula, so none was compared.", "The calculation leaves out spin–orbit coupling, which is strong on Ru, and can change or remove the moments, and with them the order and any gap.", "r²SCAN can give a metal moments that are too large, or that the real one lacks, and can choose the wrong order."], "values": {"formation_energy_eV_per_atom": -0.175, "energy_above_hull_meV_per_atom": 105, "cohesive_energy_eV_per_atom": 6.16, "band_gap_eV": 0.0, "states_at_fermi_level_per_eV_per_atom": 0.72, "unenhanced_sommerfeld_coefficient_mJ_per_K2_per_mol_of_atoms": 1.7, "density_g_per_cm3": 9.83, "volume_Å3_per_atom": 15.4, "magnetic_order": "antiferromagnetic", "kind_of_order_is_decided_in_this_method": true, "net_moment_μB_per_formula_unit": 0.0, "dimensions_of_bonding": 3, "is_polar": false, "nearest_neighbours_Å": {"Nb–Mn": 2.64, "Nb–Ru": 2.7}, "neighbours": {"Nb1": "4 Mn at 2.64 Å, 4 Ru at 2.70 Å and 6 Nb (1 at 3.03, 4 at 3.07 and 1 at 3.35 Å)", "Nb2": "8 Ru (4 at 2.75 and 4 at 2.78 Å) and 6 Nb (4 at 3.07, 1 at 3.35 and 1 at 3.37 Å)", "Mn": "8 Nb at 2.64 Å, 4 Mn at 3.07 Å and 2 Ru at 3.12 Å", "Ru1": "8 Nb at 2.75 Å and 4 Ru at 3.07 Å", "Ru2": "8 Nb (4 at 2.70 and 4 at 2.78 Å), 4 Ru at 3.07 Å and 1 Mn at 3.12 Å"}, "lowest_mixture_of_other_formulas": [{"formula": "Nb3Ru", "space_group": "P4/mmm", "share_of_atoms": 0.5, "formation_energy_eV_per_atom": -0.247, "structure_is_from": "OQMD"}, {"formula": "NbMnRu2", "space_group": "Fm-3m", "share_of_atoms": 0.5, "formation_energy_eV_per_atom": -0.312, "structure_is_from": "the Materials Project"}], "energy_above_that_mixture_meV_per_atom": 105}, "structure": {"cell": {"a": 3.067, "c": 13.104}, "sites": [["Nb", "2g", 0, 0, 0.1156], ["Nb", "2g", 0, 0, 0.3714], ["Mn", "1c", 0.5, 0.5, 0], ["Ru", "1d", 0.5, 0.5, 0.5], ["Ru", "2h", 0.5, 0.5, 0.238]], "relaxed_in": "r²SCAN", "before_relaxation": {"source": "a calculated one from the Alexandria database", "space_group": "P4/mmm", "cell": {"a": 3.068, "c": 13.35}, "sites": [["Nb", "2g", 0, 0, 0.1147], ["Nb", "2g", 0, 0, 0.3711], ["Mn", "1c", 0.5, 0.5, 0], ["Ru", "1d", 0.5, 0.5, 0.5], ["Ru", "2h", 0.5, 0.5, 0.2386]]}}, "run_times": {"relaxation_and_ground_state": ["The learned potential PET-OMat, first guess at the structure, which DFT may not use (8 atoms): 10 s on 4 vCPUs (AMD EPYC).", "r²SCAN single point, 20 runs: from 7 s (8 atoms, 324 k-points, light settings) to 54 s (16 atoms, 196 k-points, spin-polarised, light settings) on 4 vCPUs, summing to 7.9 min.", "r²SCAN single point, 7 runs (16 atoms, spin-polarised): from 19 s (144 k-points, light settings) to 36 s (392 k-points) on 16 vCPUs (AMD EPYC), summing to 3.0 min.", "r²SCAN relaxation, 6 runs (spin-polarised): from 15 s (8 atoms, 288 k-points, 5 steps) to 97 s (16 atoms, 392 k-points, 5 steps) on 16 vCPUs, summing to 4.1 min.", "r²SCAN single point, 2 runs (spin-polarised, light settings): 30 s (8 atoms, 288 k-points) and 7.7 min (16 atoms, 144 k-points) on 4 vCPUs (AMD EPYC).", "r²SCAN single point with band energies (16 atoms, 392 k-points, bands at 120 k-points, spin-polarised): 43 s on 16 vCPUs (AMD EPYC).", "Together these used 3.2 vCPU-hours."]}}